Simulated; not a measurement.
{"formula": "Tl2YBiS4", "space_group": "P2/m", "property": "refractive index and optical absorption", "method": {"name": "r²SCAN+rVV10 by independent particles, moved to HSE06's gap, without excitons, local fields, phonons or spin–orbit coupling", "program": "dft", "known_error": "In our tests on 54 crystals with direct gaps over 1.2 eV, it missed the refractive index measured below the gap by 3% on average, while Abbe numbers were about a quarter too high, and absorption near the edge was often only half the measured."}, "notes": ["If p, d or f levels of Tl and Bi form a band edge, spin–orbit coupling mixes them, which can shrink the spread between polarisations.", "The onsets share the error of HSE06's gap. In our tests on 56 compounds of Tl, Pb or Bi, HSE06 without spin–orbit coupling missed the measured gap by 0.5 eV on average, and was usually too wide.", "The remaining notes are on the crystal's structure and ground state.", "The ground state's two gaps alone don't show whether spin–orbit coupling has inverted the bands.", "Without spin–orbit coupling, the gap in r²SCAN+rVV10 of a compound of Pb, Bi or Po can be far wider than the real one, as it is in PbTe and Bi₂Te₃.", "With spin–orbit coupling a gap in r²SCAN+rVV10 is usually too narrow, unless the bands are inverted, so it needn't be nearer the real one than the gap without."], "caution": "Some of these results are doubtful; see the notes after them.", "values": {"refractive_index_at_long_wavelengths": 3.04, "electronic_permittivity": 9.23, "refractive_index_at_589_nm": 3.59, "refractive_index_at_589_nm_by_polarisation": {"at 12° from a": 3.48, "along b": 3.57, "at 30° from c": 3.7}, "birefringence_at_long_wavelengths": 0.083, "birefringence_at_589_nm": 0.222, "abbe_number": null, "onset_of_direct_absorption_at_1_per_μm_eV": 1.91, "onset_above_band_gap_eV": 0.6, "onset_of_direct_absorption_at_10_per_μm_eV": 2.64, "direct_absorption_at_589_nm_per_μm": 2.9, "efficiency_of_an_ideal_solar_cell_0.5_μm_thick_by_direct_absorption_percent": 16.2}, "structure": {"cell": {"a": 7.036, "b": 4.038, "c": 7.758, "beta": 107.4}, "sites": [["Tl", "1a", 0, 0, 0], ["Tl", "1e", 0.5, 0.5, 0], ["Y", "1f", 0, 0.5, 0.5], ["Bi", "1g", 0.5, 0, 0.5], ["S", "2m", 0.2275, 0, 0.7028], ["S", "2n", 0.2565, 0.5, 0.2921]], "relaxed_in": "r²SCAN+rVV10", "starting_structure": "a calculated one from the Alexandria database"}, "ground_state": {"method": "r²SCAN+rVV10", "program": "dft", "energy_above_hull_meV_per_atom": 0, "magnetic_order": "none"}, "notes_on_the_results": {"notes": ["Every transition is moved up by 0.25 eV, which makes the least direct gap 1.72 eV, as in HSE06. The band gap in HSE06 is 1.31 eV, and without phonons nothing is absorbed between the two.", "The transition across r²SCAN+rVV10's least direct gap, at Γ, is allowed: its Kane energy 2|p|²/m is 1.16 eV, as a mean over polarisations.", "Some polarisation reaches 1 per μm at 1.78 eV, and at 2.07 eV all of them do, a spread of 0.29 eV. The first polarisation lies nearly perpendicular to the bc plane and the last at 19° from c, 77° apart.", "Up to 9 eV, the mean ε₂, smoothed by 0.1 eV, has a peak of 16 at 3.9 eV.", "Light of 589 nm lies above the direct gap, so the index there is the real part of a complex one, which we haven't tested and which can change fast with the wavelength. The mean index rises by 0.3211 from 656 to 486 nm, for an Abbe number of 8.1, which doesn't count, since the crystal absorbs at or near those wavelengths.", "Sunlight (AM1.5G) offers 35.6 mA/cm² above the band gap of 1.31 eV, of which a film 500 nm thick on a mirror, with no reflection at its front, absorbs 17.7 by direct transitions. With only the radiative loss of a perfect absorber with that gap, a film's efficiency would be 16.2%. With so indirect a gap a real film also absorbs with a phonon's help, as silicon does, and could be far more efficient.", "Spin–orbit coupling, which is left out, narrows the least direct gap by 0.64 eV, and may move the onsets by as much. The absorption at 589 nm could then be much stronger. A solar cell's efficiency could be far from this one."]}, "run_times": {"this_property": ["HSE06 single point with band energies (8 atoms, 72 k-points, bands at 3 k-points): 12 s on 16 vCPUs (AMD EPYC).", "r²SCAN+rVV10 single point with independent-particle optics (8 atoms, 80 k-points, 82 bands, k·p interpolation between the k-points): 53 s on 4 vCPUs (Intel Xeon).", "r²SCAN+rVV10 single point with independent-particle optics (8 atoms, 80 k-points, 1 k-point for the optics, 18 empty bands): 28 s on 4 vCPUs (Intel Xeon).", "Together these used 8.6 vCPU-minutes."]}}